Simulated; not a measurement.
{"film": "Ru", "face": "Ru(10-11)", "precursor": "Ru(tmm)(CO)3", "co_reactants": ["H2"], "abbreviations": {"tmm": "trimethylenemethane, C4H6"}, "about": "A calculated cycle of thermal atomic layer deposition (ALD), in growth on one face of the film itself, so it says nothing of nucleation on another material. Its values are calculated, and use a measurement only where they say so. The precursor and the process may never have been tried, and volatility wasn't calculated. * marks an adsorbed species, (g) a gas and (s) a solid. Formulas show which atoms are joined, and no multiple bonds.", "caveat": "In rev-vdW-DF2's tests of this slab with Cl, CO and an adatom, a finer k-mesh than the energies' moved an energy of adsorption by up to 0.02 eV (1.0%), a wider cell (where the site was the same) by 0.008 eV (0.4%), and more held layers by 0.09 eV (4.8%), where the percentages are of those energies' mean size.", "series": ["Thermal ALD on Ru(10-11) with H2, in which the metal's precursor changes", "Thermal ALD on Ru(10-11) from Ru(tmm)(CO)3, in which the co-reactant changes", "Thermal ALD from Ru(tmm)(CO)3 and H2, in which the film or its face changes"], "conditions": "Ru(tmm)(CO)3 at 10 Pa for 2 s, then H2 at 100 Pa for 10 s, each followed by 5 s in vacuum.", "method": {"slab": "The slab was cut from the crystal at rev-vdW-DF2's lattice (a = 2.711, c = 4.276 Å), and is 6.5 Å thick, with its lowest 50% of atoms held. In rev-vdW-DF2 its surface energy is 10% above that of the lowest face that was tried, (0001).", "dft": "Plane-wave PAW DFT in our DFT code. Each adsorbed fragment and each step was calculated alone on a slab about 11 to 14 Å wide. Learned potentials proposed poses and paths, and rev-vdW-DF2 gave the structures and the adsorbates' harmonic vibrations. r²SCAN+rVV10, optB88-vdW and RPBE are single points on those. optB88-vdW is close kin to rev-vdW-DF2, so their agreement shows little. RPBE has no dispersion, and can leave a molecule unbound on those structures, which acts as a false barrier to its landing, so its kinetics means little for bulky precursors.", "network": "The steps were listed by rule: the loss of each ligand, the scissions of small fragments, chosen transfers of H and of ligands, and the ways to volatile products. A step outside that list may be faster. A metal complex or silane that any of our cycles doses is taken only in the pose in which it lands, even where a step makes it on the face. Some have a form that is lower by 0.2 to about 2 eV, so such a step can be far too slow. A larger ligand breaks down only by the one or two routes that a rough search with the learned potential PET-MAD found easiest, and takes H in one order. That choice matters: for one Ru precursor, adding other cycles' carbon fragments cut the growth 7 to 600 times, and the precursor's own deposition thousands of times.", "rates": "Harmonic transition-state theory, on the adsorbates' own modes less a saddle's lowest, with those under 50 cm⁻¹ raised to that, and ideal gases with their full entropy. There's no tunnelling, and equivalent paths count once. Diffusion and a molecule's landing in its adsorbed state are assumed to have no barrier. An atom joins or leaves a solid, with no barrier, as a bare adatom. On a flat face a lone one usually lies well above the solid, so the last ligand may leave more easily at a real step or island. A metal atom can also do so with one of the face's O, as at a kink, and in a further run with one halogen. Either can give etching, which may or may not be real. Where DFT's layers of a compound film's own elements, or of Al or Zn, gather into islands, atoms also pass straight between those and the solids, which can speed etching as well as growth, though a step's values are a lone adatom's. Other atoms first have to leave theirs.", "simulation": "Our own mean-field rate equations, with 15 sites a nm² and nothing fitted to measurements, ran from the clean face for up to 100 cycles. Residues can go on building up for thousands, so even a growth that isn't marked as still changing may later fall, or stop. By-products never return, one with a metal, Si or B but no C or H leaves no faster than its vapour pressure in that functional allows (where it isn't also a reactant, and the calculated solids and 100 Pa of O2 can make it up; RPBE's is often many powers of ten above the others', and can give false etching), and the face keeps its structure. In a cycle, residues stay on top and block the face, and a solid that their chemical potentials favour is only noted. The precursor was also run by itself, on the steps that all its cycles on this face share, and once more with its metal's carbides, nitrides, oxides and phosphides free to grow and one atomic layer of the film within reach. Any carbon of its own can also become graphite, with no barrier, in a third such run, and in no other. In those three its own O, and its N except on a nitride, are crowded as its other fragments are. No other solid has a surface of its own, so the model can miss the growth of an oxide that ends a real window. The cycles ended sooner only where they repeated exactly, or were very slow to integrate. Any others are marked as still changing if their deposit varied by over 5% plus 0.005 atoms a nm² in the last 30, unless they swing. A swing's mean can depend on the time steps. Bare foreign adatoms that are under 1e-20 a site name no solid, unless the face also holds islands of them, or bare carbon chains.", "crowding": "A fragment's binding weakens as in DFT's layers of it, or of one with the same two or more atoms other than H, and steeply beyond the densest, which a small cell can make too sharp for a large ligand. Any other, and NH3, is raised by the layer's spreading pressure times its van der Waals footprint, and if it's volatile by at most its binding. Any attraction in DFT's layers is left out, unless single atoms gather into islands. A gas with a calculated vapour pressure counts as volatile above 1e-4 Pa, a sharp switch that can itself start or stop the growth. Only this cycle's own layers lend their curves, so another cycle on this face may crowd the same fragment differently. A molecule that may lie on top of the layer takes almost no room, so one that evaporates slowly can pile up past a layer. A metal complex's saddle is raised as its reactants are, and any other by the mean of its two sides. There are no hydrogen bonds between unlike species, so NH3 and H2O are hindered too much. In 5678 of our rev-vdW-DF2 calculations of a fragment or a saddle in a layer of another, made after this rule was chosen, the mean rise was 0.52 eV, and 0.80 eV by this rule, whose mean error was 0.50 eV (77% of the rises' mean size). 40% of those layers were of O, CO, Cl or F, and 75% on pure metals. A full layer can jam, since a step's products need their whole size in it, which can give a false lack of growth. Growth can be very sensitive to those sizes: making one residue 7% smaller cut one cycle's a hundredfold, and giving fragments that differ only in H their own sizes, in place of one, moved some onsets by over 200 K, in several functionals alike. The model also assumes that H crowds only H, that bare metal atoms crowd only each other, that a co-reactant's own O, N, halogen, Si, B, Al or Zn species crowd only each other (but for O beside a halide or oxide precursor), and that all the rest crowd each other. In DFT's layers those groups do crowd each other. The assumption stands in for a real layer's defects and for reactions on top of it, so the groups' amounts can add up to more than a real face holds. One further run has a single group. Where a layer was calculated in two cells, and its lone fragment binds more strongly in the wider one than in the narrower, that gain is left out, as is any smaller repulsion."}, "checks_against_measurements": ["This model missed our pass mark against published processes (70% of each outcome right, and temperatures within 50 K, better than guessing their median and 75% in order). So did an earlier version, whose cases guided its changes. It ran at its own doses, on flat faces, and is fitted to no case, but wasn't built blind to any. Growth counted, self-limited or not, at any temperature that the paper tried, unless one foreign solid stayed favoured. The figures are rev-vdW-DF2's. Its new cases are too few for a pass. Of 6 processes that grew the metal, it grew it in 3, but all of those are just old cases with one more dose. In 6 that grew an oxide or a nitride, it grew no metal, but nothing else either. For 7 precursors, its temperatures of decomposition were a mean 219 K from the published ones (42% of the absolute temperature; +162 K with its sign), or 120 K (23%; +40 K) if their carbon can become graphite, against 85 K for guessing their median. Many of the published ones are only upper bounds, and one is disputed. On the old cases, which are no test of the changes, it grew the metal in 19 of the 24 that did (RPBE in 4, and rev-vdW-DF2 in 2 if every adsorbate crowds every other), and wrongly in 3 of the 11 that didn't. It was off by 78 K (16%; +58 K) in 18 lowest reported temperatures of growth, against 47 K for guessing, and by 267 K (50%; +255 K) in 8 of decomposition, or 126 K (24%; +37 K) with graphite, against 86 K. Temperatures outside 50 to 650 °C count as those ends, and without graphite 9 of the 15 precursors didn't decompose below 650 °C. Most of the processes that grew the metal burn the ligands of Ru, Rh or Ir, and none confirms the model's growth from a chloride, or of a silicide or an aluminide.", "The model also missed our pass mark on published processes for Co, Cu, Ni, Pt, W and four nitrides, with no silicide or aluminide among them. They were listed beforehand, but the model was then changed after runs on closely related cycles, and a few weren't calculated. In rev-vdW-DF2 it grew the metal in 13 of 15 that did (7 if every adsorbate crowds every other, and 4 in RPBE), though two of those were only a Cu precursor's own decomposition. The count stayed at 13 until more of nitrogen's steps were added, which made it 14, but that came after these results had been seen, so the gain is no test. It grew the metal in just 2 of 12 more that had been set aside as poorer tests. It grew a conducting nitride in 2 of 10 that did, and only from 450 °C. Of 28 that gave an oxide, another nitride or nothing, it wrongly grew the conductor in 11 (4 with that crowding), and nothing in 14. With O₂ or O₃ as the only co-reactant, all 12 processes of Co, Cu, Ni and W really gave oxides, but it gave the metal in 7. It was off by a mean 122 K (23% of the absolute temperature; +89 K with its sign) in 11 lowest reported temperatures of growth, most of all on the nitrides, against 79 K for guessing their median. In 11 temperatures of decomposition, many only bounds and none on Cu or Ni, it was off by 264 K (51%; +264 K), or 135 K (26%; +84 K) with graphite, against 66 K. Those figures count as 650 °C the 2 that didn't grow below that, and the 7 that didn't decompose (1 with graphite).", "Against the tabulated enthalpies of 26 whole reactions of 12 precursors (halides, carbonyls and RuO₄), for each molecule of precursor, the mean absolute error was 1.57 eV (47% of the mean size) in rev-vdW-DF2, 1.59 (47%) in r²SCAN+rVV10, 1.94 (57%) in optB88-vdW and 1.76 (52%) in RPBE. Every one was too far uphill in every method, so the methods' spread doesn't show this error. VASP repeated three of them in all but RPBE, and was a further 0.05 to 0.36 eV uphill (2% to 13% of the error). In rev-vdW-DF2, 93 differences between them of over 0.3 eV (5.1 on average) were 15% off, and 95% had the right sign. So rev-vdW-DF2 missed our pass mark (0.5 eV and 15%). For 3 that burn two precursors' ligands, the mean absolute error was 5.53 eV (8.9% of the mean size) in rev-vdW-DF2, 4.46 (7.1%) in r²SCAN+rVV10, 5.67 (9.1%) in optB88-vdW and 4.88 (7.8%) in RPBE. So rev-vdW-DF2 missed our pass mark (the same).", "Against 15 barriers of small molecules on Ru, Rh, Ir and NiAl, derived from measurements (three are those of functionals that match molecular beams, one of them RPBE), the mean absolute error was 0.41 eV (46% of the mean size) in rev-vdW-DF2, 0.50 (55%) in r²SCAN+rVV10, 0.35 (39%) in optB88-vdW and 0.16 (18%) in RPBE. On average rev-vdW-DF2 put the 7 from the gas 0.56 eV (77%) too low, the 5 splittings on the surface 0.29 eV (31%) too low and the 3 recombinations 0.28 eV (22%) too high. In rev-vdW-DF2, 29 differences between them of over 0.2 eV (0.87 on average) were 58% off, and 86% had the right sign. So rev-vdW-DF2 missed our pass mark (0.2 eV and 25%, with differences under 50% off and 85% right in sign). RPBE met it. Trends between faces are barely tested. No measured case had a halogen, a precursor or a large ligand, or was on Mo or a silicide.", "Against 9 binding energies of H, O and small molecules on Ru, Rh and Ir, derived from measurements, the mean absolute error was 0.33 eV (29% of the mean size) in rev-vdW-DF2, 0.49 (43%) in r²SCAN+rVV10, 0.33 (29%) in optB88-vdW and 0.29 (25%) in RPBE. In rev-vdW-DF2, all of them were too strong. RPBE's error is mostly that of NH₃ and two alkanes, which it binds too weakly or not at all. In rev-vdW-DF2, 7 differences between them of over 0.2 eV (0.61 on average) were 25% off, and 100% had the right sign. So rev-vdW-DF2 missed our pass mark (0.2 eV and 25%, with differences under 50% off and 85% right in sign). Trends between faces are barely tested. No measured case had a halogen, a precursor or a large ligand, or was on Mo or a compound."], "this_network": {"fragments": 57, "steps": {"with a saddle": 80, "with no saddle on their lowest proposed path": 2, "with an estimated top": 1}, "layers": 11}, "how_steps_are_given": "Each functional's list is the reaction energy and the barrier (electronic, in eV), and log10 of the rate constant per second at 200, 300 and 400 °C. All are for the bare face, and count from reactants that lie apart, so crowding changes them. A rate is the constant times each reactant's coverage, and a landing's is for one site at its dose's pressure. The bonds and the prefactor are rev-vdW-DF2's, and the prefactor goes with the electronic barrier at 300 °C. The lists of fastest steps rank only scissions, chosen transfers and desorption, and not additions or most other reverse steps, which may be faster.", "cycle": {"simulation": "rev-vdW-DF2's at 350 °C", "outcome": "self-limited growth, with solid C favoured", "its last cycle's balance for each Ru atom, to two figures, without traces but with side reactions, which an endless supply of gas can make huge": "Ru(tmm)(CO)3(g) + 1.1 H2(g) → Ru(s) + 1.9 C2H4(g) + 3 CO(g) + 0.12 CH4(g)", "route": "One closed route along that cycle's net flows, for one unit of Ru. Others run beside it, so its net reaction needn't be the balance.", "net": {"reaction": "Ru(tmm)(CO)3(g) + H2(g) → Ru(s) + 2 C2H4(g) + 3 CO(g)", "electronic energy, and free energy at 200, 300 and 400 °C with each gas at 1 bar, in eV": {"rev-vdW-DF2": [2.69, 0.31, -0.17, -0.64], "r²SCAN+rVV10": [2.9, 0.52, 0.04, -0.43], "optB88-vdW": [2.59, 0.21, -0.27, -0.74], "RPBE": [2.2, -0.18, -0.66, -1.13]}, "agreement": "The functionals disagree on the sign at 300 °C, where they differ by up to 0.70 eV, or 246% of its mean size.", "by_other_methods": {"about": "Enthalpy at 298 K, partly from measurement. The gases and the solid's free atoms are in each method, in Gaussians, with rev-vdW-DF2's vibrations. The atoms condense by their elements' measured enthalpies of sublimation (CRC Handbook, 2000), and a compound forms from its elements in rev-vdW-DF2. It has no spin–orbit coupling, whose lowering of a heavy atom would put deposition further downhill. No rate or simulation uses it. Against the tabulated enthalpies of 12 reductions of gaseous halides and oxides by H₂, the mean absolute error was 0.46 eV (20% of the mean size) in ωB97M-V, 0.55 (23%) in ωB97M(2) and 0.35 (15%) in CCSD(T). So ωB97M-V missed our pass mark (0.5 eV and 15%). On the 26 reactions by which the slabs' methods were checked, the mean absolute error was 0.72 eV (21% of the mean size) in ωB97M-V, 0.85 (25%) in ωB97M(2) and 0.32 (9.4%) in CCSD(T). On the 3 that burn ligands, the mean absolute error was 1.68 eV (2.7% of the mean size) in ωB97M-V, 1.68 (2.7%) in ωB97M(2) and 0.32 (2.1%) in CCSD(T) (on the 1 that gave a value). No scored case had Rh or Ir.", "enthalpy_at_25_°C_eV": {"CCSD(T)": 1.69, "ωB97M-V": 1.15, "ωB97M(2)": 2.12}}}, "doses": [{"dose": "Ru(tmm)(CO)3", "sum": "Ru(tmm)(CO)3(g) + 2 C* → Ru(s) + 2 CHCC* + 3 CO(g) + 2 H2(g)", "steps": [{"step": "Ru(tmm)(CO)3(g) → Ru(tmm)(CO)3*", "rev-vdW-DF2": [-4.3, 0.0, 3.7, 3.7, 3.6], "r²SCAN+rVV10": [-4.97, 0.0, 3.7, 3.7, 3.6], "optB88-vdW": [-4.0, 0.0, 3.7, 3.7, 3.6], "RPBE": [-1.7, 0.0, 3.7, 3.7, 3.6]}, {"step": "Ru(tmm)(CO)3* → Ru(CH2C(CH)CH2)(CO)3* + H*", "rev-vdW-DF2": [-0.74, 0.55, 8.8, 9.6, 10.1], "r²SCAN+rVV10": [-0.79, 0.57, 8.6, 9.4, 10.0], "optB88-vdW": [-0.74, 0.63, 8.0, 8.9, 9.6], "RPBE": [-0.68, 0.63, 7.9, 8.9, 9.5], "bonds_at_the_saddle": "C–H 1.67 Å", "log10_prefactor": 14.4}, {"step": "Ru(CH2C(CH)CH2)(CO)3* → Ru(CO)3* + CH2C(CH)CH2*", "rev-vdW-DF2": [0.0, 0.5, 8.3, 9.3, 9.9], "r²SCAN+rVV10": [-0.02, 0.52, 8.1, 9.1, 9.7], "optB88-vdW": [0.08, 0.47, 8.7, 9.5, 10.1], "RPBE": [0.15, 0.33, 10.2, 10.8, 11.2], "bonds_at_the_saddle": "Ru–C 2.71 Å", "log10_prefactor": 13.7}, {"step": "Ru(CO)3* → Ru(CO)2* + CO*", "rev-vdW-DF2": [-0.7, 0.04, 12.7, 12.8, 12.9], "r²SCAN+rVV10": [-0.81, 0.02, 13.0, 13.1, 13.1], "optB88-vdW": [-0.61, 0.0, 13.0, 13.1, 13.1], "RPBE": [-0.59, 0.0, 13.0, 13.1, 13.1], "bonds_at_the_saddle": "Ru–C 2.80 Å", "log10_prefactor": 13.2}, {"step": "CH2C(CH)CH2* → CH2C(C)CH2* + H*", "rev-vdW-DF2": [-0.55, 0.26, 11.3, 11.6, 11.8], "r²SCAN+rVV10": [-0.65, 0.23, 11.6, 11.9, 12.1], "optB88-vdW": [-0.46, 0.33, 10.5, 11.0, 11.3], "RPBE": [-0.59, 0.22, 11.6, 11.9, 12.1], "bonds_at_the_saddle": "C–H 1.45 Å", "log10_prefactor": 13.9}, {"step": "CH2C(C)CH2* → CH2C(C)CH* + H*", "rev-vdW-DF2": [-0.15, 0.55, 8.4, 9.2, 9.7], "r²SCAN+rVV10": [-0.22, 0.55, 8.4, 9.2, 9.8], "optB88-vdW": [-0.02, 0.66, 7.2, 8.2, 8.9], "RPBE": [0.01, 0.71, 6.7, 7.8, 8.6], "bonds_at_the_saddle": "C–H 1.63 Å", "log10_prefactor": 14.0}, {"step": "CH2C(C)CH* → CH2CC* + CH*", "rev-vdW-DF2": [-0.83, 0.66, 6.6, 7.8, 8.6], "r²SCAN+rVV10": [-0.95, 0.67, 6.5, 7.7, 8.6], "optB88-vdW": [-0.82, 0.68, 6.4, 7.6, 8.4], "RPBE": [-0.86, 0.67, 6.5, 7.7, 8.5], "bonds_at_the_saddle": "C–C 1.98 Å", "log10_prefactor": 13.6}, {"step": "Ru(CO)2* → Ru(CO)* + CO*", "rev-vdW-DF2": [-0.04, 0.39, 9.2, 9.9, 10.4], "r²SCAN+rVV10": [0.04, 0.43, 8.7, 9.5, 10.1], "optB88-vdW": [-0.06, 0.31, 9.9, 10.5, 11.0], "RPBE": [-0.16, 0.25, 10.6, 11.1, 11.4], "bonds_at_the_saddle": "Ru–C 3.05 Å", "log10_prefactor": 13.3}, {"step": "CH2CC* → CHCC* + H*", "rev-vdW-DF2": [-0.24, 0.49, 9.4, 10.1, 10.6], "r²SCAN+rVV10": [-0.31, 0.49, 9.4, 10.1, 10.6], "optB88-vdW": [-0.12, 0.59, 8.3, 9.2, 9.8], "RPBE": [-0.1, 0.61, 8.2, 9.1, 9.7], "bonds_at_the_saddle": "C–H 1.56 Å", "log10_prefactor": 14.4}, {"step": "Ru(CO)* → Ru* + CO*", "rev-vdW-DF2": [-0.08, 0.18, 10.7, 11.1, 11.4], "r²SCAN+rVV10": [-0.01, 0.2, 10.5, 10.9, 11.2], "optB88-vdW": [-0.09, 0.08, 11.8, 12.0, 12.1], "RPBE": [-0.09, 0.04, 12.2, 12.3, 12.4], "bonds_at_the_saddle": "Ru–C 2.91 Å", "log10_prefactor": 12.7}, {"step": "CO* → CO(g)", "times": "3", "rev-vdW-DF2": [2.19, 2.19, -6.9, -2.9, -0.2], "r²SCAN+rVV10": [2.37, 2.37, -8.8, -4.5, -1.5], "optB88-vdW": [2.07, 2.07, -5.6, -1.8, 0.7], "RPBE": [1.63, 1.63, -0.9, 2.0, 4.0], "log10_prefactor": 16.3}, {"step": "CH* + C* → CHC*", "rev-vdW-DF2": [1.05, 1.58, -3.8, -0.8, 1.3], "r²SCAN+rVV10": [1.2, 1.72, -5.2, -2.0, 0.2], "optB88-vdW": [0.97, 1.55, -3.5, -0.6, 1.4], "RPBE": [0.96, 1.52, -3.1, -0.3, 1.7], "bonds_at_the_saddle": "C–C 1.92 Å", "log10_prefactor": 13.1}, {"step": "CHC* + C* → CHCC*", "rev-vdW-DF2": [0.85, 1.76, -5.8, -2.5, -0.2], "r²SCAN+rVV10": [0.99, 1.86, -6.8, -3.3, -0.9], "optB88-vdW": [0.73, 1.76, -5.8, -2.5, -0.2], "RPBE": [0.79, 1.75, -5.6, -2.3, -0.1], "bonds_at_the_saddle": "C–C 1.82 Å", "log10_prefactor": 13.0}, {"step": "2 H* → H2*, with no saddle by assumption", "times": "2", "note": "Many starts of H2* fell apart as they relaxed on the learned potential PET-MAD, so the simulation lets it split and rejoin with no saddle, beside any path that has one. DFT didn't test that.", "reaction_energy_eV": {"rev-vdW-DF2": 0.81, "r²SCAN+rVV10": 0.92, "optB88-vdW": 0.74, "RPBE": 0.74}}, {"step": "H2* → H2(g)", "times": "2", "rev-vdW-DF2": [0.53, 0.53, 9.0, 9.9, 10.5], "r²SCAN+rVV10": [0.68, 0.68, 7.4, 8.6, 9.4], "optB88-vdW": [0.47, 0.47, 9.6, 10.4, 10.9], "RPBE": [0.32, 0.32, 11.3, 11.8, 12.1], "log10_prefactor": 14.6}, {"step": "Ru* → Ru(s)", "reaction_energy_eV": {"rev-vdW-DF2": -0.82, "r²SCAN+rVV10": -0.86, "optB88-vdW": -0.75, "RPBE": -0.7}}]}, {"dose": "H2", "sum": "2 CHCC* + 3 H2(g) → 2 C2H4(g) + 2 C*", "steps": [{"step": "CHCC* → CHC* + C*", "times": "2", "rev-vdW-DF2": [-0.85, 0.91, 3.7, 5.3, 6.5], "r²SCAN+rVV10": [-0.99, 0.87, 4.2, 5.7, 6.8], "optB88-vdW": [-0.73, 1.04, 2.4, 4.3, 5.6], "RPBE": [-0.79, 0.96, 3.2, 4.9, 6.1], "bonds_at_the_saddle": "C–C 1.82 Å", "log10_prefactor": 13.4}, {"step": "H2(g) → H2*", "times": "3", "rev-vdW-DF2": [-0.53, 0.0, 5.8, 5.7, 5.7], "r²SCAN+rVV10": [-0.68, 0.0, 5.8, 5.7, 5.7], "optB88-vdW": [-0.47, 0.0, 5.8, 5.7, 5.7], "RPBE": [-0.32, 0.0, 5.8, 5.7, 5.7]}, {"step": "H2* → 2 H*, with no saddle by assumption", "times": "3", "note": "Many starts of H2* fell apart as they relaxed on the learned potential PET-MAD, so the simulation lets it split and rejoin with no saddle, beside any path that has one. DFT didn't test that.", "reaction_energy_eV": {"rev-vdW-DF2": -0.81, "r²SCAN+rVV10": -0.92, "optB88-vdW": -0.74, "RPBE": -0.74}}, {"step": "CHC* + H* → C2H2*", "times": "2", "rev-vdW-DF2": [0.27, 0.83, 4.2, 5.8, 6.9], "r²SCAN+rVV10": [0.35, 0.93, 3.2, 5.0, 6.2], "optB88-vdW": [0.2, 0.78, 4.8, 6.3, 7.3], "RPBE": [0.2, 0.81, 4.5, 6.0, 7.1], "bonds_at_the_saddle": "C–H 1.49 Å", "log10_prefactor": 13.1}, {"step": "C2H2* + H* → CH2CH*", "times": "2", "rev-vdW-DF2": [0.68, 0.76, 4.7, 6.3, 7.3], "r²SCAN+rVV10": [0.77, 0.88, 3.6, 5.3, 6.4], "optB88-vdW": [0.56, 0.67, 5.8, 7.1, 8.0], "RPBE": [0.54, 0.74, 5.1, 6.5, 7.5], "bonds_at_the_saddle": "C–H 1.52 Å", "log10_prefactor": 13.0}, {"step": "CH2CH* + H* → C2H4*", "times": "2", "rev-vdW-DF2": [0.28, 0.62, 6.2, 7.4, 8.2], "r²SCAN+rVV10": [0.34, 0.69, 5.6, 6.8, 7.7], "optB88-vdW": [0.21, 0.62, 6.3, 7.4, 8.2], "RPBE": [0.24, 0.66, 5.9, 7.1, 8.0], "bonds_at_the_saddle": "C–H 1.53 Å", "log10_prefactor": 12.9}, {"step": "C2H4* → C2H4(g)", "times": "2", "rev-vdW-DF2": [1.64, 1.64, -0.6, 2.4, 4.5], "r²SCAN+rVV10": [1.9, 1.9, -3.4, 0.1, 2.6], "optB88-vdW": [1.51, 1.51, 0.8, 3.6, 5.5], "RPBE": [0.77, 0.77, 8.6, 10.1, 11.0], "log10_prefactor": 16.9}]}]}, "competing_reactions": {"fastest_steps_of_each_reactant_and_ligand": {"Ru(tmm)(CO)3*": [{"step": "Ru(tmm)(CO)3* → Ru(tmm)(CO)2* + CO*", "rev-vdW-DF2": [-0.86, 0.17, 10.9, 11.2, 11.5], "r²SCAN+rVV10": [-0.85, 0.2, 10.6, 11.0, 11.3], "optB88-vdW": [-0.88, 0.14, 11.3, 11.6, 11.7], "RPBE": [-0.72, 0.08, 11.9, 12.1, 12.2], "bonds_at_the_saddle": "Ru–C 2.16 Å", "log10_prefactor": 12.8}, {"step": "Ru(tmm)(CO)3* → Ru(CH2C(CH)CH2)(CO)3* + H*", "values": "as above"}, {"step": "Ru(tmm)(CO)3* → Ru(CO)3* + tmm*", "note": "Its top is the highest of several saddles. In DFT further bonds parted beyond its top.", "rev-vdW-DF2": [-0.61, 0.77, 6.7, 7.9, 8.8], "r²SCAN+rVV10": [-0.61, 0.77, 6.8, 8.0, 8.8], "optB88-vdW": [-0.61, 0.9, 5.4, 6.8, 7.8], "RPBE": [-0.48, 0.98, 4.5, 6.1, 7.2], "bonds_at_the_saddle": "Ru–C 3.27 Å", "log10_prefactor": 14.7}, {"step": "Ru(tmm)(CO)3* → Ru(tmm)(CO)3(g)", "rev-vdW-DF2": [4.3, 4.3, -27.2, -19.1, -13.4], "r²SCAN+rVV10": [4.97, 4.97, -34.3, -24.9, -18.4], "optB88-vdW": [4.0, 4.0, -24.0, -16.4, -11.2], "RPBE": [1.7, 1.7, 0.6, 3.8, 6.0], "log10_prefactor": 18.8}], "H2*": [{"step": "H2* → 2 H*", "rev-vdW-DF2": [-0.81, 0.03, 13.0, 13.1, 13.1], "r²SCAN+rVV10": [-0.92, 0.02, 13.0, 13.1, 13.1], "optB88-vdW": [-0.74, 0.05, 12.9, 12.9, 12.9], "RPBE": [-0.74, 0.04, 13.0, 13.0, 13.0], "bonds_at_the_saddle": "H–H 1.07 Å", "log10_prefactor": 13.3}, {"step": "H2* → H2(g)", "values": "as above"}], "tmm*": [{"step": "tmm* → CH2C(CH)CH2* + H*", "rev-vdW-DF2": [-0.13, 0.47, 9.1, 9.9, 10.4], "r²SCAN+rVV10": [-0.21, 0.49, 9.0, 9.7, 10.3], "optB88-vdW": [-0.04, 0.53, 8.5, 9.4, 9.9], "RPBE": [-0.05, 0.48, 9.1, 9.8, 10.3], "bonds_at_the_saddle": "C–H 1.65 Å", "log10_prefactor": 14.0}], "CO*": [{"step": "CO* → C* + O*", "rev-vdW-DF2": [-0.78, 1.51, -3.3, -0.5, 1.4], "r²SCAN+rVV10": [-0.95, 1.5, -3.2, -0.5, 1.4], "optB88-vdW": [-0.69, 1.59, -4.1, -1.3, 0.8], "RPBE": [-0.52, 1.73, -5.6, -2.5, -0.3], "bonds_at_the_saddle": "C–O 1.76 Å", "log10_prefactor": 12.7}, {"step": "CO* → CO(g)", "values": "as above"}]}, "the_precursor_alone": {"about": "One dose and purge of the precursor on the clean face at 400 °C, in rev-vdW-DF2's simulation.", "gases_given_off_less_taken_up_per_nm2": {"CO(g)": 12, "H2(g)": 9.3, "Ru(tmm)(CO)3(g)": -4.0}, "left_on_each_nm2": {"CHCC*": 5.1, "C2*": 0.3}, "one_of_its_routes": "Ru(tmm)(CO)3(g) → Ru(s) + 4/3 CHCC* + 3 CO(g) + 7/3 H2(g)", "steps": [{"step": "Ru(tmm)(CO)3(g) → Ru(tmm)(CO)3*", "values": "as above"}, {"step": "Ru(tmm)(CO)3* → Ru(tmm)(CO)2* + CO*", "values": "as above"}, {"step": "Ru(tmm)(CO)2* → Ru(tmm)(CO)* + CO*", "rev-vdW-DF2": [-0.38, 0.36, 10.0, 10.7, 11.2], "r²SCAN+rVV10": [-0.39, 0.45, 9.0, 9.9, 10.5], "optB88-vdW": [-0.32, 0.26, 11.0, 11.5, 11.9], "RPBE": [-0.53, 0.05, 13.0, 13.1, 13.1], "bonds_at_the_saddle": "Ru–C 2.41 Å", "log10_prefactor": 13.9}, {"step": "Ru(tmm)(CO)* → Ru(tmm)* + CO*", "rev-vdW-DF2": [-0.11, 0.2, 10.7, 11.1, 11.3], "r²SCAN+rVV10": [-0.15, 0.22, 10.5, 10.9, 11.2], "optB88-vdW": [-0.09, 0.11, 11.6, 11.8, 12.0], "RPBE": [-0.12, 0.09, 11.8, 12.0, 12.2], "bonds_at_the_saddle": "Ru–C 2.28 Å", "log10_prefactor": 12.8}, {"step": "Ru(tmm)* → Ru* + tmm*", "rev-vdW-DF2": [-0.08, 0.28, 9.9, 10.4, 10.8], "r²SCAN+rVV10": [0.0, 0.36, 9.0, 9.6, 10.1], "optB88-vdW": [-0.09, 0.25, 10.2, 10.6, 11.0], "RPBE": [0.04, 0.37, 8.9, 9.6, 10.1], "bonds_at_the_saddle": "Ru–C 2.90 Å", "log10_prefactor": 12.8}, {"step": "tmm* → CH2C(CH)CH2* + H*", "values": "as above"}, {"step": "CH2C(CH)CH2* → CH2C(C)CH2* + H*", "values": "as above"}, {"step": "CH2C(C)CH2* → CH2C(C)CH* + H*", "values": "as above"}, {"step": "CH2C(C)CH* → CH2CC* + CH*", "values": "as above"}, {"step": "CH2CC* → CHCC* + H*", "values": "as above"}, {"step": "CO* → CO(g)", "times": "3", "values": "as above"}, {"step": "CH* → C* + H*", "times": "2/3", "rev-vdW-DF2": [-0.12, 0.9, 5.1, 6.6, 7.6], "r²SCAN+rVV10": [-0.23, 0.88, 5.3, 6.8, 7.8], "optB88-vdW": [-0.03, 1.01, 4.0, 5.7, 6.8], "RPBE": [-0.03, 0.97, 4.4, 6.0, 7.1], "bonds_at_the_saddle": "C–H 1.47 Å", "log10_prefactor": 14.5}, {"step": "CH* + C* → CHC*", "times": "1/3", "values": "as above"}, {"step": "CHC* + C* → CHCC*", "times": "1/3", "values": "as above"}, {"step": "2 H* → H2*, with no saddle by assumption", "times": "7/3", "values": "as above"}, {"step": "H2* → H2(g)", "times": "7/3", "values": "as above"}, {"step": "Ru* → Ru(s)", "values": "as above"}]}, "by_thermodynamics": {"about": "Each reactant's most favourable overall reaction by itself or with the film, whatever its rate, among the calculated solids and this network's gases, by rev-vdW-DF2's free energy at 300 °C.", "Ru(tmm)(CO)3": {"reaction": "Ru(tmm)(CO)3(g) → Ru(s) + 4 C(s) + 3/2 CO2(g) + 3/2 CH4(g)", "electronic energy, and free energy at 200, 300 and 400 °C with each gas at 1 bar, in eV": {"rev-vdW-DF2": [-3.36, -4.34, -4.53, -4.72], "r²SCAN+rVV10": [-3.42, -4.4, -4.59, -4.78], "optB88-vdW": [-3.28, -4.26, -4.45, -4.64], "RPBE": [-2.65, -3.63, -3.83, -4.01]}, "agreement": "The functionals agree on the sign at 300 °C, where they differ by up to 0.76 eV, or 17% of its mean size."}, "H2": "none"}, "decomposition_in_the_gas": {"method": "Single points in Gaussian bases in our DFT code, on PBE0-D3(BJ) structures, for the single steps that a search with the learned potential OrbMol-v2 found likeliest. Saddles have transition-state theory's rates, and bonds that break without one a ceiling, from rejoining at every collision. The rates are for 10 Pa of the vapour in 100 Pa of N2, and are forward ones alone, so less is lost where the products rejoin. Surfaces, chains and routes of several steps aren't counted, and can be far faster. Against 5 measured rates of silanes' and aluminium alkyls' eliminations at high pressure, the rates were off by a mean factor of 18.1 in ωB97M-V, 19.8 in PBE0-D3(BJ) and 86.0 in r²SCAN-D4. As free-energy barriers, in ωB97M-V, 8 differences between them of over 0.2 eV (0.68 on average) were 29% off, and 100% had the right sign. So ωB97M-V missed our pass mark (tenfold, with differences under 50% off and 85% right in sign). No transition metal's rate was checked, nor the slowing at low pressure. These rates aren't in the simulation.", "Ru(tmm)(CO)3": {"fastest_at_400_°C": "Ru(tmm)(CO)3 → Ru(tmm)(CO)2 + CO", "log10 of a ceiling on the calculated channels' forward rate per second at 200, 300 and 400 °C": {"ωB97M-V": [-0.9, 2.5, 4.6], "PBE0-D3(BJ)": [-3.2, 0.6, 3.2], "r²SCAN-D4": [-3.7, 0.2, 2.9], "ωB97M(2)": [-2.6, 1.1, 3.6], "CCSD(T)": [-1.5, 2.0, 4.3]}}, "H2": {"fastest_at_400_°C": "H2 → 2 H", "log10 of a ceiling on the calculated channels' forward rate per second at 200, 300 and 400 °C": {"ωB97M-V": [-39.8, -31.6, -25.8], "PBE0-D3(BJ)": [-38.0, -30.1, -24.5], "r²SCAN-D4": [-39.4, -31.3, -25.6], "ωB97M(2)": [-39.8, -31.6, -25.8], "CCSD(T)": [-40.2, -31.9, -26.1]}}}}, "simulated_growth": {"about": "Simulated every 25 °C. Growth is the metal's atoms a nm² in the last cycle, and counts from 0.15. It's unlimited, as in chemical vapour deposition, if it's over 30 or if a dose of the precursor by itself still deposits over a quarter as much after 200 to 1,900 s of it, on the shared steps, which lack any traps or routes that this cycle's add. That deposit may then still be changing, by tenfold or more. What one reactant deposits otherwise is named at about that share, and etching is a net loss of the metal. Such rates assume an endless supply of gas. Self-limited growth needn't be saturated, since the cycle may clear the residues that stop a reactant by itself. A window is where growth is self-limited, the metal's share of the deposit is within 9 at.% of the film's, the precursor doesn't go on depositing with its residues, and no foreign solid is named. One is named only if it's favoured at the end of every dose (in unlimited growth, of the precursor's), among the elements and the incomplete set of compounds, nearly all binary, that were calculated. The face also has to hold over one atom a nm² of each of its foreign elements, even if only in whole ligands, so a solid may be favoured within a window too. Of several, the one that gains most for each of its atoms is named, though another may be more stable. All four functionals put every checked deposition from a halide, a carbonyl or RuO4 too far uphill, by about half of its enthalpy's mean size, so a lack of growth, or etching, may be false even where they agree.", "doubt": "The precursor's carbon has no sink in the model's main runs, so any that stays shuts the face, and limits the growth by assumption. A lack of deposition by the precursor alone, or a window's upper end, is therefore no sign that it's stable. In the other limit, if its carbon can also become graphite with no barrier, which may be too easy, the precursor alone first goes on depositing at 275 °C in rev-vdW-DF2. Only bare C atoms and chains become graphite, so any other fragments can jam the face, and delay that by over 100 K.", "rev-vdW-DF2": {"outcomes": {"50 to 125 °C": "no growth of Ru, with solid C favoured", "150 to 175 °C": "no growth of Ru", "200 to 275 °C": "no growth of Ru, with solid C favoured", "300 to 650 °C": "self-limited growth, with solid C favoured"}, "°C": [100, 150, 200, 250, 300, 350, 400], "Ru in a cycle": [0, 0, 0.0053, 0.012, 0.32, 0.72, 0.75], "Ru from the precursor alone, with no sink for its carbon": [0, 0, 0, 0, 0, 0, 0], "Ru from the precursor alone, if its residues can form solids, and its carbon graphite, with no barrier": [0, 0, 0, 0.019, 5.4, 7.0, 26], "C left in broken ligands by its first dose": [8.2, 15, 16, 16, 16, 16, 16], "at_275_°C_where_the_cycles_give_no_growth": {"left_on_each_nm2": {"CHCC*": 5.1, "C*": 0.11}, "most_limiting_step": "CHCC* → CHC* + C*, in the dose and purge of H2. Its barrier on the bare face is 0.91 eV. Made ten times faster both ways, it raises the growth a few cycles later from 0.062 to 0.45, the most of 24 tried that pile up no residue. Over the last 20 of 200 more cycles the mean growth is 0.45 with that haste, and 0.062 without."}}, "r²SCAN+rVV10": {"outcomes": {"50 to 125 °C": "no growth of Ru, with solid C favoured", "150 to 200 °C": "no growth of Ru", "225 to 275 °C": "no growth of Ru, with solid C favoured", "300 to 650 °C": "self-limited growth, with solid C favoured"}, "°C": [100, 150, 200, 250, 300, 350, 400], "Ru in a cycle": [0, 0, 0.0067, 0.035, 0.28, 1.4, 1.5], "Ru from the precursor alone, with no sink for its carbon": [0.019, 0, 0, 0, 0, 0, 0], "Ru from the precursor alone, if its residues can form solids, and its carbon graphite, with no barrier": [0.024, 0, 0, 0, 5.3, 6.0, 14], "still_changing_in_the_last_cycle": "75 °C", "C left in broken ligands by its first dose": [7.5, 12, 16, 16, 16, 16, 16], "at_275_°C_where_the_cycles_give_no_growth": {"left_on_each_nm2": {"CHCC*": 5.1, "H*": 0.38, "C*": 0.12}, "most_limiting_step": "CHCC* → CHC* + C*, in the dose and purge of H2. Its barrier on the bare face is 0.87 eV. Made ten times faster both ways, it raises the growth a few cycles later from 0.072 to 0.41, the most of 22 tried that pile up no residue. Over the last 20 of 200 more cycles the mean growth is 0.41 with that haste, and 0.072 without."}}, "optB88-vdW": {"outcomes": {"50 to 150 °C": "no growth of Ru, with solid C favoured", "175 to 200 °C": "no growth of Ru", "225 to 300 °C": "no growth of Ru, with solid C favoured", "325 to 650 °C": "self-limited growth, with solid C favoured"}, "°C": [100, 150, 200, 250, 300, 350, 400], "Ru in a cycle": [0, 0.015, 0.008, 0.026, 0.077, 0.54, 0.72], "Ru from the precursor alone, with no sink for its carbon": [0, 0, 0, 0, 0, 0, 0], "Ru from the precursor alone, if its residues can form solids, and its carbon graphite, with no barrier": [0, 0, 0, 0, 5.3, 5.7, 10], "still_changing_in_the_last_cycle": "150 °C", "C left in broken ligands by its first dose": [10, 15, 16, 16, 16, 16, 16], "at_300_°C_where_the_cycles_give_no_growth": {"left_on_each_nm2": {"CHCC*": 5.1, "C*": 0.14}, "most_limiting_step": "CHCC* → CHC* + C*, in the dose and purge of H2. Its barrier on the bare face is 1.04 eV. Made ten times faster both ways, it raises the growth a few cycles later from 0.077 to 0.4, the most of 25 tried that pile up no residue. Over the last 20 of 200 more cycles the mean growth is 0.4 with that haste, and 0.077 without."}}, "RPBE": {"outcomes": {"50 to 100 °C": "no growth of Ru, with solid C favoured", "125 to 150 °C": "no growth of Ru", "175 to 525 °C": "no growth of Ru, with solid C favoured", "550 to 650 °C": "no growth of Ru"}, "°C": [100, 150, 200, 250, 300, 350, 400], "Ru in a cycle": [0, 0, 0, 0, 0.0077, 0.012, 0.028], "Ru from the precursor alone, with no sink for its carbon": [0, 0, 0, 0, 0, 0, 0], "Ru from the precursor alone, if its residues can form solids, and its carbon graphite, with no barrier": [0, 0, 0.67, 5.4, 16, 1200, 11000], "C left in broken ligands by its first dose": [12, 11, 9.9, 9.7, 9.0, 8.1, 6.6], "at_400_°C_where_the_cycles_give_no_growth": {"left_on_each_nm2": {"C*": 4.5}, "most_limiting_step": "Ru(tmm)(CO)3* → Ru(tmm)(CO)2* + CO*, in the dose and purge of Ru(tmm)(CO)3. Its barrier on the bare face is 0.08 eV. Made ten times faster both ways, it raises the growth a few cycles later from 0.028 to 0.089, the most of 22 tried that pile up no residue. Over the last 20 of 200 more cycles the mean growth is 0.089 with that haste, and 0.028 without."}}, "rev-vdW-DF2, if every adsorbate crowds every other": {"50 to 450 °C": "no growth of Ru, with solid C favoured", "475 to 650 °C": "self-limited growth, with solid C favoured"}}, "one_simulated_cycle": {"about": "Cycle 3 of rev-vdW-DF2's simulation at 350 °C, on each nm². Only the largest amounts are given.", "doses": [{"dose": "Ru(tmm)(CO)3", "gases_given_off_less_taken_up": {"CO(g)": 2.2, "H2(g)": 1.4, "Ru(tmm)(CO)3(g)": -0.72}, "left_after_its_purge": {"CHCC*": 5.2, "C2*": 0.11}}, {"dose": "H2", "gases_given_off_less_taken_up": {"H2(g)": -2.2, "C2H4(g)": 1.4, "CH4(g)": 0.086, "CH3CCH(g)": 0.013}, "left_after_its_purge": {"CHCC*": 3.7, "C*": 1.5, "C2*": 0.11}}]}, "simulated_window_up_to_400_°C": {"rev-vdW-DF2": "none", "r²SCAN+rVV10": "none", "optB88-vdW": "none", "RPBE": "none", "agreement": "No functional has one.", "rev-vdW-DF2, if every adsorbate crowds every other": "none", "self-limited growth, without the window's other conditions": {"rev-vdW-DF2": "300 to 400 °C", "r²SCAN+rVV10": "300 to 400 °C", "optB88-vdW": "325 to 400 °C", "RPBE": "none"}}}